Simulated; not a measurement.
{"formula": "AgCdInS3", "space_group": "Cm", "property": "point defect", "of": {"defect": "Cd on Ag's site"}, "method": {"name": "r²SCAN+rVV10 supercell at one k-point, searched from several starting structures in PBEsol, corrected for its size, and set against HSE06's band edges", "program": "VASP 6.6.1, with our DFT code for the band edges and the permittivity, and pydefect 0.10.1 for the correction"}, "notes": ["Charges from +1 to −1 were calculated, in a supercell of 48 atoms whose images lie 10.0 Å apart. There, at one mean-value k-point, away from Γ, VASP relaxed ten defect structures with PBEsol, and then, with r²SCAN+rVV10, the best at each charge that the defect held. A relaxation stops, often at its first step in the second functional, once it is predicted to gain under 4 meV more in the first or 8 meV in the second, and that gain is counted. One that runs out of steps may have up to 50 meV left. The size correction (after Kumagai and Oba) uses a static permittivity of 9.2 to 10.3 by axis.", "Only the nearest neighbours are listed, so longer bonds may be left out.", "The remaining notes are on the crystal's structure and ground state.", "r²SCAN+rVV10 puts Cu's and Ag's filled d levels too high, so such a compound's gap is typically 0.6 to 1.1 eV too narrow, and can close."], "caution": "Some of these results are doubtful; see the notes after them.", "values": {"host_band_gap_eV": 1.25, "stable_charges": [1, 0], "transition_levels": [{"charges": "+1/0", "above_valence_band_eV": 1.23, "below_conduction_band_eV": 0.02, "kind": "shallow donor"}], "formation_energy_with_fermi_level_at_valence_band_top_eV": {"+1": -0.47, "0": 0.76}, "formation_energy_with_fermi_level_in_mid_gap_eV": 0.15, "growth_for_these_energies": {"favours_the_defect": "most", "chemical_potentials_from_elements_at_0_K_eV": {"Cd": -1.25, "Ag": 0.0}, "in_equilibrium_with": ["the phases into which the crystal would decompose, in its place", "elemental Ag", "solid Ag₂S from the Materials Project", "solid CdS from the Materials Project"]}, "opposite_growth": {"chemical_potentials_from_elements_at_0_K_eV": {"Cd": -1.49, "Ag": -0.12}, "in_equilibrium_with": ["the phases into which the crystal would decompose, in its place", "solid Ag₂S from the Materials Project", "solid CdS from the Materials Project", "solid AgS₂ (structure by analogy)"], "adds_to_formation_energy_eV": 0.12}}, "structure": {"cell": {"a": 13.647, "b": 4.076, "c": 5.87, "beta": 115.59}, "sites": [["Ag", "2a", 0, 0, 0], ["Cd", "2a", 0.3358, 0, 0.3373], ["In", "2a", 0.6627, 0, 0.6511], ["S", "2a", 0.167, 0, 0.9073], ["S", "2a", 0.5004, 0, 0.2547], ["S", "2a", 0.829, 0, 0.5848]], "relaxed_in": "r²SCAN+rVV10", "starting_structure": "a calculated one, made by putting other elements into a structure from the Materials Project or the Crystallography Open Database and relaxing it with the learned potential PET-OMat"}, "ground_state": {"method": "r²SCAN+rVV10", "program": "our DFT code", "energy_above_hull_meV_per_atom": 20, "magnetic_order": "none"}, "notes_on_the_results": {"notes": ["Aligned by the mean electrostatic potential, HSE06's valence-band top lies 0.46 eV below r²SCAN+rVV10's, and its conduction-band bottom 0.24 eV above r²SCAN+rVV10's, whose gap is 0.55 eV with the supercell's settings. Unless it is said below, a deep level stays put while those edges move, so its depth changes by that edge's shift.", "The level (+1/0) is shallow: no deeper state of its electron was found by a search that began in PBEsol, and a hydrogen-like model with a calculated band mass of 0.15 free-electron masses binds it by roughly 0.022 eV.", "At a charge of +1, it has 4 S at 2.52 to 2.58 Å, where Ag had 4 S at 2.53 to 2.56 Å.", "These energies put the crystal 20 meV per atom above its competing phases of other formulas, which is within the functional's error, so it is taken as level with them, which narrows the chemical potentials' range or fixes them.", "At a charge of −1 the extra electrons spread widely from each of the search's usual starting structures that settled in PBEsol, whose conduction band lies too low. So four distorted starting structures were relaxed again at a k-point where that band lies 0.31 eV higher. None gave a settled structure with those electrons localised in the gap. A DX centre isn't ruled out.", "With the Fermi level less than 0.47 eV above the valence-band top its energy is below zero, so it would form until it had pushed the Fermi level back."], "on_the_method": {"known_error": "This sort of defect wasn't checked systematically, but donors' levels deeper than 0.1 eV were 0.4 eV from measured ones on average, and anion vacancies' 0.6 eV; formation energies were 0.5 eV off for Schottky and Frenkel pairs, nearly all in halides, and a like calculation of neutral oxygen vacancies was 0.8 eV off."}}, "run_times": {"this_property": ["Our DFT code, r²SCAN single point, 2 runs (6 atoms): 6 s (64 k-points) and 18 s (243 k-points) on 4 vCPUs (Intel Xeon).", "Our DFT code, r²SCAN single point with band energies, 2 runs (6 atoms, 144 k-points): 10 s (bands at 10 k-points) and 29 s (bands at 283 k-points) on 4 vCPUs (Intel Xeon).", "Our DFT code, HSE06 single point with band energies (6 atoms, 135 k-points, bands at 1 k-point): 2.4 min on 16 vCPUs (Intel Xeon).", "Our DFT code, r²SCAN single point with band energies (6 atoms, 135 k-points, bands at 4 k-points): 5 s on 4 vCPUs (Intel Xeon 6975P-C).", "Our DFT code, r²SCAN DFPT Γ-point phonons, permittivity and Born charges with their ground state (6 atoms, 243 k-points, further k-points of its own for the field's response): 7 s on one H100 GPU.", "pydefect, finite-size charge corrections, 11 runs: 2 to 3 s each on 4 vCPUs, summing to 28 s.", "Its runs, timed or not, include those on the perfect crystal, and any on an element, but not those behind its hull of competing phases."]}}